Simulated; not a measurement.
{"formula": "Li2WO4", "space_group": "R-3", "property": "dielectric response", "method": {"name": "r²SCAN perturbation theory, at 0 K", "program": "dft", "known_error": "In our tests against measurements, in r²SCAN, electronic permittivities under 5, in transition metals' compounds, were typically 10% off (4 crystals), and static ones under 20 were 4% off (85, mostly measured at room temperature)."}, "notes": ["The indices and the reflectance, at normal incidence, hold well below the gap and above the vibrations, and the polarisability is by Clausius and Mossotti's relation. A single permittivity is a mean over directions, and the single index and the reflectance follow from the mean electronic permittivity. The principal indices are listed lowest first, and the birefringence is their spread.", "Tensors have x along a and y in the plane of a and b, and a Born tensor is that of the atom at its site's listed position, with a row for each direction of the field. An element's sites are numbered in the structure's order.", "The listed frequencies are harmonic, at Γ and transverse, with each degenerate set given once. Stability away from Γ wasn't calculated.", "The values leave out spin–orbit coupling.", "The remaining notes are on the crystal's structure and ground state.", "In a wide-gap oxide of Ti, V, Nb, Ta, Mo or W, the gap in r²SCAN is typically 0 to 15% below the measured edge of absorption, by our tests."], "structure": {"cell": {"a": 14.336, "c": 9.553}, "sites": [["Li", "18f", 0.0191, 0.2112, 0.4135], ["Li", "18f", 0.0241, 0.2148, 0.085], ["W", "18f", 0.0202, 0.2157, 0.7493], ["O", "18f", 0.0008, 0.3287, 0.7477], ["O", "18f", 0.0913, 0.2166, 0.9034], ["O", "18f", 0.0884, 0.2143, 0.5942], ["O", "18f", 0.098, 0.2073, 0.2495]], "relaxed_in": "r²SCAN", "starting_structure": "a measured one from the Crystallography Open Database"}, "values": {"static_permittivity": 4.96, "electronic_permittivity": 2.7, "ionic_permittivity": 2.26, "refractive_index": 1.64, "principal_refractive_indices": [1.642, 1.642, 1.643], "birefringence": 0.002, "reflectance_below_the_gap": 0.059, "electronic_polarisability_Å3_per_formula_unit": 8.15, "static_permittivity_tensor": [[4.9, 0, 0], [0, 4.9, 0], [0, 0, 5.07]], "electronic_permittivity_tensor": [[2.69, 0, 0], [0, 2.69, 0], [0, 0, 2.7]], "born_charges_e": [{"site": "Li1", "mean": 1.15, "tensor": [[1.03, 0.11, -0.26], [-0.03, 1.24, 0.06], [0.19, 0.2, 1.19]]}, {"site": "Li2", "mean": 1.14, "tensor": [[1.28, -0.09, 0.29], [0.1, 0.99, -0.06], [-0.2, -0.2, 1.16]]}, {"site": "W", "mean": 3.61, "tensor": [[3.68, 0.27, -0.1], [0.16, 3.6, 0.03], [0.04, 0.14, 3.56]]}, {"site": "O1", "mean": -1.45, "tensor": [[-1.6, 0.81, 0.06], [0.81, -1.97, 0.03], [-0.06, 0.08, -0.78]]}, {"site": "O2", "mean": -1.48, "tensor": [[-1.54, -0.09, -0.82], [-0.12, -0.83, -0.07], [-0.85, 0, -2.08]]}, {"site": "O3", "mean": -1.48, "tensor": [[-1.53, -0.01, 0.88], [0.07, -0.74, 0.05], [0.82, -0.1, -2.18]]}, {"site": "O4", "mean": -1.49, "tensor": [[-2.88, 0.14, -0.02], [0.17, -0.72, -0.03], [-0.01, 0.01, -0.87]]}], "infrared_active_frequencies_cm-1": [66, 72, 84, 93, 126, 140, 151, 174, 187, 217, 268, 276, 301, 304, 307, 328, 337, 343, 349, 353, 386, 400, 416, 421, 435, 442, 450, 454, 474, 480, 492, 506, 825, 834, 835, 853, 894, 894, 953, 957], "permittivity_that_each_adds": [0.0, 0.02, 0.0, 0.0, 0.0, 0.06, 0.01, 0.02, 0.05, 0.02, 0.0, 0.01, 0.15, 0.0, 0.05, 0.01, 0.01, 0.05, 0.02, 0.06, 0.08, 0.11, 0.12, 0.07, 0.12, 0.41, 0.01, 0.07, 0.14, 0.01, 0.07, 0.01, 0.13, 0.32, 0.04, 0.03, 0.0, 0.0, 0.0, 0.0], "other_optical_frequencies_cm-1": [46, 57, 72, 79, 84, 91, 122, 131, 161, 165, 210, 218, 274, 287, 302, 313, 313, 323, 323, 339, 357, 358, 384, 401, 418, 430, 445, 452, 452, 457, 461, 467, 487, 515, 825, 838, 848, 850, 869, 882, 951, 958], "highest_polar_longitudinal_frequency_cm-1": 957}, "measured": ["Measured: refractive index 1.658 (powder, at 589 nm, in the basal plane, grain immersion).", "Measured: static permittivity 5.5 (ceramic, at microwave frequency, sintered at 640 C).", "Measured: static permittivity 5.5 (ceramic, microwave frequency, sintered at 640 C).", "Measured: static permittivity 5.5 (polycrystal, microwave measurement at 15.7 GHz)."], "ground_state": {"method": "r²SCAN", "program": "dft", "energy_above_hull_meV_per_atom": 0, "magnetic_order": "none"}, "notes_on_the_results": {"notes": ["Of the 2.26 that the ions add to the mean permittivity, 0.41 comes from the vibration at 442 cm⁻¹ (kinetic energy 66% Li and 34% O) and 0.32 from that at 834 cm⁻¹ (89% O and 11% W). The lowest vibration that adds 0.1 or more is at 301 cm⁻¹ (72% O and 21% Li), and adds 0.15. The polar vibrations' mean frequency, weighted by what each adds and taken over inverse squares, is 406 cm⁻¹. That leaves out those under 174 cm⁻¹, which together add only 0.09.", "The lowest optical vibration's kinetic energy is 68% W and 30% O, and the highest one's 98% O.", "The structure's symmetry forbids piezoelectricity."]}, "run_times": {"this_property": ["r²SCAN DFPT Γ-point phonons, permittivity and Born charges with their ground state (42 atoms, 3×3×3 k-mesh, further k-points of its own for the field's response): 85 s on 16 vCPUs (AMD EPYC)."]}}